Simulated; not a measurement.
{"formula": "YRh5Sb2", "space_group": "Immm", "property": "relaxed structure and formation energy", "method": {"name": "r²SCAN", "program": "dft", "known_error": "On compounds other than oxides and halides in our tests, it missed measured formation enthalpies by 0.06 eV per atom and volumes by 1.6% on average. Its competing phases and elements may have used any of our builds. Put on one zero, their energies agreed within 0.13 meV per atom in nine of ten, but about one magnetic run in fifty ended in another state."}, "notes": ["A learned potential took the relaxation's first steps, and DFT finished it. No distortion of lower symmetry was looked for, except any that an order of spins or orbitals brings, so the crystal may be unstable against one.", "The values with spin–orbit coupling rest on a further run, with no atom moved. All the others leave it out.", "The hull is built from a list of measured and predicted phases of these elements, in the same method. Most of those were relaxed by a learned potential and then loosely by DFT, which in a few left the potential's cell as it was.", "In our tests the cohesive energies of 22 transition metals missed by 0.4 eV per atom on average, and a compound carries its elements' errors in proportion.", "The states at the Fermi level are averaged over about 0.1 eV.", "A label such as Rh1 counts that element's sites, in the structure's order.", "The formation energy is relative to hcp Y (ferromagnetic in r²SCAN, unlike the real metal; the moments lower that metal by about 40 meV per Y atom), fcc Rh and rhombohedral Sb.", "Our list of phases has no other structure of this formula, so none was compared."], "values": {"formation_energy_eV_per_atom": -0.498, "energy_above_hull_meV_per_atom": 88, "cohesive_energy_eV_per_atom": 5.05, "band_gap_eV": 0.0, "states_at_fermi_level_per_eV_per_atom": 0.66, "unenhanced_sommerfeld_coefficient_mJ_per_K2_per_mol_of_atoms": 1.55, "density_g_per_cm3": 9.74, "volume_Å3_per_atom": 18.05, "magnetic_order": "none", "formation_energy_with_spin_orbit_eV_per_atom": -0.493, "band_gap_with_spin_orbit_eV": 0.0, "states_at_fermi_level_with_spin_orbit_per_eV_per_atom": 0.65, "dimensions_of_bonding": 3, "is_polar": false, "nearest_neighbours_Å": {"Rh–Sb": 2.51, "Y–Rh": 3.22}, "neighbours": {"Y": "10 Rh (8 at 3.22 and 2 at 3.58 Å), 4 Sb at 3.28 Å and 2 Y at 3.87 Å", "Rh1": "2 Sb at 2.57 Å, 8 Rh at 2.76 Å and 2 Y at 3.58 Å", "Rh2": "3 Sb (1 at 2.51 and 2 at 2.67 Å), 6 Rh (3 at 2.76, 1 at 2.81 and 2 at 3.22 Å) and 2 Y at 3.22 Å", "Sb": "7 Rh (2 at 2.51, 1 at 2.57 and 4 at 2.67 Å) and 2 Y at 3.28 Å"}, "shortest_distances_of_other_pairs_Å": {"Sb–Sb": 3.87}, "lowest_mixture_of_other_formulas": [{"formula": "YRh6Sb4", "space_group": "P-6m2", "share_of_atoms": 0.688, "formation_energy_eV_per_atom": -0.636, "structure_is_from": "OQMD"}, {"formula": "YRh3", "space_group": "P6_3/mmc", "share_of_atoms": 0.25, "formation_energy_eV_per_atom": -0.598, "structure_is_from": "the Materials Project"}, {"formula": "Rh", "share_of_atoms": 0.062}], "energy_above_that_mixture_meV_per_atom": 88}, "structure": {"cell": {"a": 3.87, "b": 7.16, "c": 10.423}, "sites": [["Y", "2a", 0, 0, 0], ["Rh", "2d", 0.5, 0, 0.5], ["Rh", "8l", 0, 0.1964, 0.3676], ["Sb", "4j", 0.5, 0, 0.2535]], "relaxed_in": "r²SCAN", "before_relaxation": {"source": "a calculated one from the Alexandria database", "space_group": "Immm", "cell": {"a": 3.877, "b": 7.226, "c": 10.539}, "sites": [["Y", "2a", 0, 0, 0], ["Rh", "2d", 0.5, 0, 0.5], ["Rh", "8l", 0, 0.1979, 0.3676], ["Sb", "4j", 0.5, 0, 0.254]]}}, "notes_on_the_results": {"notes": ["No lower state came from starting with parallel or opposed spins."]}, "run_times": {"relaxation_and_ground_state": ["The learned potential PET-MAD, first guess at the structure, which DFT may not use (8 atoms): 21 s on 4 vCPUs (AMD EPYC).", "r²SCAN single point, 8 runs (8 atoms): from 12 s (72 k-points, spin-polarised) to 27 s (640 k-points) on 4 vCPUs (Intel Xeon), summing to 2.2 min.", "r²SCAN single point, 4 runs (16 atoms, spin-polarised, light settings): from 8 s (144 k-points) to 28 s (160 k-points) on 16 vCPUs, summing to 73 s.", "r²SCAN relaxation (8 atoms, 288 k-points, 6 steps): 10 s on 16 vCPUs (Intel Xeon).", "r²SCAN single point with band energies (8 atoms, 320 k-points, bands at 268 k-points): 14 s on 16 vCPUs (Intel Xeon).", "r²SCAN single point with density of states (8 atoms, 135 k-points, 1,080-point k-mesh for the density of states): 23 s on 4 vCPUs (Intel Xeon).", "r²SCAN+SOC single point with density of states (8 atoms, 135 k-points, 1,080-point k-mesh for the density of states): 32 s on 16 vCPUs (Intel Xeon).", "Together these used 46 vCPU-minutes."]}}